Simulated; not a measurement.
{"formula": "BaPb2GeCl8", "space_group": "P2/m", "property": "effective masses", "method": {"name": "r²SCAN+rVV10 without spin–orbit coupling or phonons, as the bare bands' conductivity masses, averaged over each edge's carriers at 300 K", "program": "The DFT code and BoltzTraP2 26.3.1"}, "notes": ["A carrier's mass is the harmonic mean over directions.", "The distance to the next band is the least at one k-point, among the states within 0.1 eV of the edge.", "Spin–orbit coupling on its heavy atoms can change the masses markedly.", "Coordinates of k are in the reciprocal axes of the conventional cell.", "The remaining notes are on the crystal's structure and ground state.", "Without spin–orbit coupling, the gap in r²SCAN+rVV10 of a halide of Tl or Pb is typically about 10% too narrow.", "With spin–orbit coupling a gap in r²SCAN+rVV10 is usually too narrow, so it needn't be nearer the real one than the gap without."], "caution": "Some of these results are doubtful; see the notes after them.", "structure": {"cell": {"a": 6.923, "b": 9.542, "c": 5.107, "beta": 84.95}, "sites": [["Ba", "1a", 0, 0, 0], ["Pb", "2l", 0.5, 0.2632, 0.5], ["Ge", "1b", 0, 0.5, 0], ["Cl", "2m", 0.2585, 0, 0.4833], ["Cl", "2n", 0.2322, 0.5, 0.5332], ["Cl", "4o", 0.2505, 0.2732, 0.0263]], "relaxed_in": "r²SCAN+rVV10", "starting_structure": "a calculated one from the Alexandria database"}, "values": {"electron_mass_mₑ": 2.2, "electron_masses_by_direction_mₑ": {"along a": 1.0, "normal to the ab plane": 3.1, "along b": 9.9}, "electron_density_of_states_mass_mₑ": 3.8, "effective_density_of_conduction_states_at_300_K_per_cm3": 1.8e+20, "conduction_bottom_at": "near k = (0.02, 0.46, −0.22)", "distance_to_the_next_conduction_band_eV": 0.07, "hole_mass_mₑ": 3.7, "hole_masses_by_direction_mₑ": {"at 2° from the normal to the bc plane": 1.8, "along b": 7.9, "at 2° from c": 8.6}, "hole_density_of_states_mass_mₑ": 6.7, "effective_density_of_valence_states_at_300_K_per_cm3": 4.3e+20, "valence_top_at": "zone-boundary point k = (0.5, 0.5, 0)", "distance_to_the_next_valence_band_eV": 0.06}, "ground_state": {"method": "r²SCAN+rVV10", "program": "dft", "energy_above_hull_meV_per_atom": 87, "magnetic_order": "none"}, "notes_on_the_results": {"notes": ["HSE06 puts the conduction bottom at zone-boundary point k = (0.5, 0, 0), so the electrons' masses may differ from these.", "With spin–orbit coupling the conduction bottom is at Γ, so the electrons' masses may differ from these.", "The remaining notes are on the crystal's structure and ground state.", "The crystal's relaxation moved far from the starting structure."], "on_the_method": {"known_error": "We have no test on bands as narrow as its holes', whose masses depend strongly on the functional, and whose real carriers often hop as small polarons."}}, "run_times": {"this_property": ["r²SCAN+rVV10 single point with band energies, 5 runs (12 atoms, 36 k-points): from 8 s (bands at 58 k-points) to 28 s (bands at 283 k-points) on 16 vCPUs (Intel Xeon), summing to 93 s.", "r²SCAN+rVV10 single point with band energies, 2 runs (12 atoms, 36 k-points): 13 s (bands at 1 k-point) and 21 s (bands at 19 k-points) on 4 vCPUs (Intel Xeon).", "BoltzTraP2, band interpolation and Boltzmann transport (12 atoms, 5 bands, 568 irreducible k-points): 21 s on 4 vCPUs (Intel Xeon).", "Together these used 28 vCPU-minutes."]}}